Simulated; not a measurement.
{"formula": "Zr5CuZn4", "space_group": "P4/mmm", "property": "relaxed structure and formation energy", "method": {"name": "r²SCAN", "program": "dft", "known_error": "On alloys and other crystals with few anions or none in our tests, it missed measured formation enthalpies by 0.05 eV per atom and volumes by 1.5% on average. Its competing phases and elements may have used any of our builds. Put on one zero, their energies agreed within 0.13 meV per atom in nine of ten, but about one magnetic run in fifty ended in another state."}, "notes": ["A learned potential took the relaxation's first steps, and DFT finished it. No distortion of lower symmetry was looked for, except any that an order of spins or orbitals brings, so the crystal may be unstable against one.", "The hull is built from a list of measured and predicted phases of these elements, in the same method. Most of those were relaxed by a learned potential and then loosely by DFT, which in a few left the potential's cell as it was.", "In our tests the cohesive energies of 22 transition metals missed by 0.4 eV per atom on average, and a compound carries its elements' errors in proportion.", "The states at the Fermi level are averaged over about 0.1 eV.", "A label such as Zr1 counts that element's sites, in the structure's order.", "The formation energy is relative to ω-Zr (lower in r²SCAN than its usual form), fcc Cu and hcp Zn.", "Our list of phases has no other structure of this formula, so none was compared."], "values": {"formation_energy_eV_per_atom": -0.27, "energy_above_hull_meV_per_atom": 21, "cohesive_energy_eV_per_atom": 4.09, "band_gap_eV": 0.0, "states_at_fermi_level_per_eV_per_atom": 0.67, "unenhanced_sommerfeld_coefficient_mJ_per_K2_per_mol_of_atoms": 1.59, "density_g_per_cm3": 7.16, "volume_Å3_per_atom": 18.13, "magnetic_order": "none", "dimensions_of_bonding": 3, "is_polar": false, "nearest_neighbours_Å": {"Zr–Cu": 2.84, "Zr–Zn": 2.87}, "neighbours": {"Zr1": "8 Zn at 2.87 Å and 6 Zr (4 at 3.30 and 2 at 3.35 Å)", "Zr2": "8 Zn (4 at 2.87 and 4 at 2.88 Å) and 6 Zr (4 at 3.30 and 2 at 3.35 Å)", "Zr3": "4 Cu at 2.84 Å, 4 Zn at 2.87 Å and 6 Zr (1 at 3.23, 4 at 3.30 and 1 at 3.35 Å)", "Cu": "8 Zr at 2.84 Å, 2 Zn at 3.28 Å and 4 Cu at 3.30 Å", "Zn1": "8 Zr at 2.87 Å and 6 Zn (4 at 3.30, 1 at 3.35 and 1 at 3.36 Å)", "Zn2": "8 Zr (4 at 2.87 and 4 at 2.88 Å), 1 Cu at 3.28 Å and 5 Zn (4 at 3.30 and 1 at 3.36 Å)"}, "lowest_mixture_of_other_formulas": [{"formula": "ZrZn", "space_group": "Pm-3m", "share_of_atoms": 0.8, "formation_energy_eV_per_atom": -0.322, "structure_is_from": "the Materials Project"}, {"formula": "Zr7Cu10", "space_group": "Cmce", "share_of_atoms": 0.131, "formation_energy_eV_per_atom": -0.183, "structure_is_from": "the Materials Project"}, {"formula": "Zr2Cu", "space_group": "I4/mmm", "share_of_atoms": 0.069, "formation_energy_eV_per_atom": -0.128, "structure_is_from": "the Materials Project"}], "energy_above_that_mixture_meV_per_atom": 21}, "structure": {"cell": {"a": 3.3, "c": 16.646}, "sites": [["Zr", "1a", 0, 0, 0], ["Zr", "2g", 0, 0, 0.2015], ["Zr", "2g", 0, 0, 0.403], ["Cu", "1d", 0.5, 0.5, 0.5], ["Zn", "2h", 0.5, 0.5, 0.1007], ["Zn", "2h", 0.5, 0.5, 0.3028]], "relaxed_in": "r²SCAN", "before_relaxation": {"source": "a calculated one from the Alexandria database", "space_group": "P4/mmm", "cell": {"a": 3.309, "c": 16.87}, "sites": [["Zr", "1a", 0, 0, 0], ["Zr", "2g", 0, 0, 0.2014], ["Zr", "2g", 0, 0, 0.4028], ["Cu", "1d", 0.5, 0.5, 0.5], ["Zn", "2h", 0.5, 0.5, 0.1006], ["Zn", "2h", 0.5, 0.5, 0.3029]]}}, "notes_on_the_results": {"notes": ["The relaxed crystal is itself among the listed phases, one from Alexandria.", "No lower state came from starting with parallel or opposed spins. The first, coarse run had moments, which died in the relaxation."]}, "run_times": {"relaxation_and_ground_state": ["The learned potential PET-MAD, first guess at the structure, which DFT may not use (10 atoms): 13 s on 4 vCPUs (AMD EPYC).", "r²SCAN single point, 7 runs (10 atoms): from 9 s (256 k-points, light settings) to 24 s (256 k-points, spin-polarised, light settings) on 4 vCPUs (AMD EPYC), summing to 2.0 min.", "r²SCAN single point, 4 runs (20 atoms, 128 k-points, spin-polarised, light settings): 13 to 23 s each on 16 vCPUs (AMD EPYC), summing to 73 s.", "r²SCAN relaxation, 2 runs (10 atoms, 256 k-points, spin-polarised, 5 steps): 21 to 24 s each on 16 vCPUs (AMD EPYC).", "r²SCAN single point with band energies (10 atoms, 288 k-points, bands at 141 k-points): 10 s on 16 vCPUs (AMD EPYC).", "Together these used 43 vCPU-minutes."]}}